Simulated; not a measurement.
{"formula": "K3SrNp2O9", "space_group": "P3m1", "property": "magnetic ordering temperature, exchange couplings and magnons", "method": {"name": "r²SCAN+U (U = 1 eV on Np) fit to collinear orders' energies, with a classical Monte Carlo", "program": "The DFT code and UppASD 6.0.2", "known_error": "Our tests had too few crystals with such spins to give its error."}, "notes": ["These values belong to the calculated collinear order, which may well not be the real one, and another order would have others.", "The couplings are from the energies of collinear orders, with the relaxed crystal held. 6 runs were made, in cells of up to 30 atoms. The k-meshes have 18 to 36 points.", "The Curie–Weiss temperature is much rougher than an ordering temperature, and can have the wrong sign where couplings compete.", "With the same couplings, quantum spins S would have mean-field and Curie–Weiss temperatures (S + 1)/S times as large as these classical ones.", "With a U the couplings and magnons may still be too strong. Classical spins order too low, which can hide that in the temperature.", "An element's sites are numbered as they come in the structure.", "The remaining notes are on the crystal's structure and ground state.", "The ground state's moments on neptunium are the spins alone, without the orbital moments that spin–orbit coupling brings. The real moments on neptunium, and their order, may be quite different, or they may vanish.", "With spin–orbit coupling a gap in r²SCAN+U is usually too narrow, so it needn't be nearer the real one than the gap without.", "r²SCAN+U can choose the wrong magnetic order, or give one to a crystal that really has none.", "With a U, an order of the f orbitals can distort a crystal far more than it really does."], "caution": "Some of these results are doubtful; see the notes after them.", "structure": {"cell": {"a": 6.137, "c": 7.579}, "sites": [["K", "1a", 0, 0, 0], ["K", "1b", "1/3", "2/3", 0.3295], ["K", "1c", "2/3", "1/3", 0.6494], ["Sr", "1a", 0, 0, 0.4927], ["Np", "1b", "1/3", "2/3", 0.8364], ["Np", "1c", "2/3", "1/3", 0.1539], ["O", "3d", 0.1831, 0.8169, 0.6882], ["O", "3d", 0.4955, 0.5045, 0.991], ["O", "3d", 0.8185, 0.1815, 0.3016]], "relaxed_in": "r²SCAN+U (U = 1 eV on Np)", "starting_structure": "a calculated one from the Alexandria database"}, "values": {"curie_temperature_K": null}, "ground_state": {"method": "r²SCAN+U", "program": "dft", "energy_above_hull_meV_per_atom": 70, "magnetic_order": "ferromagnetic", "kind_of_order_is_decided_in_this_method": false}, "notes_on_the_results": {"notes": ["The fit is too poor for any of the figures below to be given as a value. Such a misfit comes from couplings of more than two spins, from orbitals that are filled differently in different orders, or from longer couplings than could be fitted.", "They are fitted to E = −Σ J e·e over pairs of unit vectors, so a positive J favours parallel spins. There are 2 couplings, out to 7.6 Å, which take in those of longer bonds. Of the couplings, 1 is too small to tell from none, and taken as none. The fit misses the energies by 0.03 meV per spin, where those energies span 0.09 meV per spin. The spins are Np2 1.0 μB, by the orders' net moments. Spin–orbit coupling is left out, and the functional describes the f moments of Np badly, so what follows may be far from the truth.", "The chief couplings in meV, each with the first atom's number of such neighbours: Np2–Np2 +0.01 (6 at 6.14 Å).", "All of one atom's couplings add up to: Np2 +0.09 meV.", "In the model this order is stable against every small turn, so no spiral, canting or other order lies lower.", "In a classical Monte Carlo (UppASD) it orders at 0.16 K, against 0.33 K in mean field. In one direction its order has next to no stiffness, since its layers or chains are hardly coupled or since couplings cancel, and a lone layer or chain of such spins never quite orders. So the Monte Carlo's figure is only an estimate: the temperature at which the order spreads across the finite sample that was simulated, or across one of its layers. Whether and where the real crystal orders would depend on its anisotropy and on quantum fluctuations, which are left out. The Curie–Weiss temperature is +0.33 K for these classical spins.", "Magnons, by UppASD's linear spin-wave theory without anisotropy: their band is 0.26 meV wide, and some spins twist almost freely, at least in one direction, so no stiffness is given for the long waves.", "The remaining notes are on the crystal's structure and ground state.", "The crystal's relaxation began in space group P-3m1 with 15 atoms in the primitive cell, and didn't keep that symmetry.", "The magnetic order is undecided, since the lowest states are too close to rank with confidence."]}, "run_times": {"this_property": ["r²SCAN+U single point, 6 runs (30 atoms, spin-polarised): from 23 s (36 k-points) to 59 s (24 k-points) on 16 vCPUs, summing to 4.1 min.", "UppASD, classical Heisenberg Monte Carlo temperature scan with the model's ground state and spin waves (1 spin and 3 couplings per cell, supercells of some thousands of spins): 39 s on 16 vCPUs (AMD EPYC).", "Together these used 76 vCPU-minutes."]}}